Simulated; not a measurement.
{"series": "Core levels of the products of the adsorption of the compounds MMe3 on Si(100)-(2×1), with one F on each dimer atom", "what_changes": "the central atom M", "about": "These values are gathered from the members' own records, and the series may have further members that aren't given here. A pair of members is compared in the methods that have both. The methods disagree on it if two put it in opposite orders, each by more than any stated margin, and it's otherwise too close to tell if one is within that margin. Signs are counted likewise. A percentage is null where the mean size is within the margin. Agreement between methods doesn't show that they're right.", "quantities": [{"quantity": "shift of the named atom's line from the free molecule's, in eV", "methods_and_checks": ["Plane-wave PAW DFT in VASP 6.6.1, as the difference of total energies with and without a core hole, corrected on a surface for the hole's periodic images. Each functional takes the same structure, which r²SCAN+rVV10 in our DFT code relaxed, mostly from a learned potential's proposal. Each element's binding energies are tied to one measured line, so the functionals' agreement on their size shows little, and it's their changes between members that test them. The runs have a frozen core, and on our test molecules r²SCAN's 2p shifts of Al, Si, P and S were on average 6 to 7% larger than all-electron PySCF's, by up to 0.6 eV, and some metals' were off by as large a share or more. A small shift whose initial- and final-state parts nearly cancel can be off by a larger one. A member with unlike atoms of an element gives the sort that its note names. Unless the quantity names an element, that atom can be of another element from one member to the next, as the one that binds comes first. Outside metals each face has its own zero, its vacuum level, so a change of binding energy between faces includes that of their potentials, and spectra wouldn't show it as it stands. Members can differ in their site and coverage, and their own records have the known errors."], "members": [{"member": "AlMe3", "note": "2p3/2 of Al in C2H6Al, bonded to 2 C, and to 2 F of the surface; counted from free AlMe3's Al bonded to 3 C; its sort is unchecked against measurements", "r²SCAN": 0.36, "HSE06": 0.4, "PBEsol": 0.21}, {"member": "GaMe3", "note": "2p3/2 of Ga in C2H6Ga, bonded to 2 C, and to Si of the surface; counted from free GaMe3's Ga bonded to 3 C; its sort is unchecked against measurements", "r²SCAN": -0.33, "HSE06": -0.3, "PBEsol": -0.39}, {"member": "InMe3", "note": "3d5/2 of In in C2H6In, bonded to 2 C, and to F of the surface; counted from free InMe3's In bonded to 3 C; its sort is unchecked against measurements", "r²SCAN": 0.69, "HSE06": 0.72, "PBEsol": 0.55}], "agreement": {"margin": 0.1, "all methods": {"on_each_member's_sign": {"agree": 3, "disagree": 0}, "on_each_pair's_order": {"agree": 3, "disagree": 0}}, "HSE06 against r²SCAN": {"on_each_member's_sign": {"agree": 3, "disagree": 0}, "on_each_pair's_order": {"agree": 3, "disagree": 0}, "mean_difference": 0.0333, "mean_absolute_difference_as_percent_of_the_mean_size": 7.2, "mean_absolute_difference_in_changes_between_members_as_percent_of_their_mean_size": 1.0}, "PBEsol against r²SCAN": {"on_each_member's_sign": {"agree": 3, "disagree": 0}, "on_each_pair's_order": {"agree": 3, "disagree": 0}, "mean_difference": -0.117, "mean_absolute_difference_as_percent_of_the_mean_size": 25.4, "mean_absolute_difference_in_changes_between_members_as_percent_of_their_mean_size": 8.8}}}, {"quantity": "C 1s binding energy from the clean face's vacuum level, in eV", "methods_and_checks": ["Plane-wave PAW DFT in VASP 6.6.1, as the difference of total energies with and without a core hole, corrected on a surface for the hole's periodic images. Each functional takes the same structure, which r²SCAN+rVV10 in our DFT code relaxed, mostly from a learned potential's proposal. Each element's binding energies are tied to one measured line, so the functionals' agreement on their size shows little, and it's their changes between members that test them. The runs have a frozen core, and on our test molecules r²SCAN's 2p shifts of Al, Si, P and S were on average 6 to 7% larger than all-electron PySCF's, by up to 0.6 eV, and some metals' were off by as large a share or more. A small shift whose initial- and final-state parts nearly cancel can be off by a larger one. A member with unlike atoms of an element gives the sort that its note names. Unless the quantity names an element, that atom can be of another element from one member to the next, as the one that binds comes first. Outside metals each face has its own zero, its vacuum level, so a change of binding energy between faces includes that of their potentials, and spectra wouldn't show it as it stands. Members can differ in their site and coverage, and their own records have the known errors."], "members": [{"member": "AlMe3", "note": "1s of C in CH3, bonded to 3 H, and to Si of the surface; its sort is unchecked against measurements", "r²SCAN": 289.94, "HSE06": 290.01, "PBEsol": 289.93}, {"member": "GaMe3", "note": "1s of C in CH3, bonded to 3 H, and to Si of the surface; its sort is unchecked against measurements", "r²SCAN": 289.64, "HSE06": 289.71, "PBEsol": 289.63}, {"member": "InMe3", "note": "1s of C in CH3, bonded to 3 H, and to Si of the surface; its sort is unchecked against measurements", "r²SCAN": 290.09, "HSE06": 290.16, "PBEsol": 290.07}], "agreement": {"margin": 0.1, "all methods": {"on_each_member's_sign": {"agree": 3, "disagree": 0}, "on_each_pair's_order": {"agree": 3, "disagree": 0}}, "HSE06 against r²SCAN": {"on_each_member's_sign": {"agree": 3, "disagree": 0}, "on_each_pair's_order": {"agree": 3, "disagree": 0}, "mean_difference": 0.07, "mean_absolute_difference_as_percent_of_the_mean_size": 0.0, "mean_absolute_difference_in_changes_between_members_as_percent_of_their_mean_size": 0.0}, "PBEsol against r²SCAN": {"on_each_member's_sign": {"agree": 3, "disagree": 0}, "on_each_pair's_order": {"agree": 3, "disagree": 0}, "mean_difference": -0.0133, "mean_absolute_difference_as_percent_of_the_mean_size": 0.0, "mean_absolute_difference_in_changes_between_members_as_percent_of_their_mean_size": 2.2}}}, {"quantity": "shift from the substrate's own line, of a surface atom that the species has changed, in eV", "methods_and_checks": ["Plane-wave PAW DFT in VASP 6.6.1, as the difference of total energies with and without a core hole, corrected on a surface for the hole's periodic images. Each functional takes the same structure, which r²SCAN+rVV10 in our DFT code relaxed, mostly from a learned potential's proposal. Each element's binding energies are tied to one measured line, so the functionals' agreement on their size shows little, and it's their changes between members that test them. The runs have a frozen core, and on our test molecules r²SCAN's 2p shifts of Al, Si, P and S were on average 6 to 7% larger than all-electron PySCF's, by up to 0.6 eV, and some metals' were off by as large a share or more. A small shift whose initial- and final-state parts nearly cancel can be off by a larger one. A member with unlike atoms of an element gives the sort that its note names. Unless the quantity names an element, that atom can be of another element from one member to the next, as the one that binds comes first. Outside metals each face has its own zero, its vacuum level, so a change of binding energy between faces includes that of their potentials, and spectra wouldn't show it as it stands. Members can differ in their site and coverage, and their own records have the known errors."], "members": [{"member": "AlMe3", "note": "2p3/2 of surface Si bonded to 3 Si, and to C of the species; its sort is unchecked against measurements", "r²SCAN": 0.14, "HSE06": 0.12, "PBEsol": 0.12}, {"member": "GaMe3", "note": "2p3/2 of surface Si bonded to 2 Si, and to C and Ga of the species; its sort is unchecked against measurements", "r²SCAN": -0.36, "HSE06": -0.41, "PBEsol": -0.34}, {"member": "InMe3", "note": "2p3/2 of surface Si bonded to 3 Si, and to C of the species; its sort is unchecked against measurements", "r²SCAN": 0.18, "HSE06": 0.16, "PBEsol": 0.15}], "agreement": {"margin": 0.1, "all methods": {"on_each_member's_sign": {"agree": 3, "disagree": 0}, "on_each_pair's_order": {"agree": 2, "disagree": 0, "too_close_to_tell": 1}}, "HSE06 against r²SCAN": {"on_each_member's_sign": {"agree": 3, "disagree": 0}, "on_each_pair's_order": {"agree": 2, "disagree": 0, "too_close_to_tell": 1}, "mean_difference": -0.03, "mean_absolute_difference_as_percent_of_the_mean_size": 13.2, "mean_absolute_difference_in_changes_between_members_as_percent_of_their_mean_size": 5.6}, "PBEsol against r²SCAN": {"on_each_member's_sign": {"agree": 3, "disagree": 0}, "on_each_pair's_order": {"agree": 2, "disagree": 0, "too_close_to_tell": 1}, "mean_difference": -0.01, "mean_absolute_difference_as_percent_of_the_mean_size": 10.3, "mean_absolute_difference_in_changes_between_members_as_percent_of_their_mean_size": 9.3}}}]}